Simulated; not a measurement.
{"formula": "Ag3P11", "space_group": "Cm", "property": "point defect", "of": {"defect": "Ge on P's site", "site": ["P", "4b", 0.3333, 0.2775, 0.2676]}, "method": {"name": "DD-RSH-CAM supercell at one k-point, with the atoms held where r²SCAN left them after a search in PBEsol, and corrected for its size", "program": "VASP 6.6.1, with our DFT code for the band gap and the permittivities, and pydefect 0.10.1 for the correction", "known_error": "Four deep acceptors' levels were 0.4 to 1.2 eV deeper than measured."}, "notes": ["Only the nearest neighbours are listed, so longer bonds may be left out."], "caution": "Some of these results are doubtful; see the notes after them.", "structure": {"cell": {"a": 13.049, "b": 7.587, "c": 6.637, "beta": 118.92}, "sites": [["Ag", "2a", 0, 0, 0], ["Ag", "2a", 0.2921, 0, 0.0269], ["Ag", "2a", 0.589, 0, 0.7982], ["P", "2a", 0.0832, 0, 0.7245], ["P", "2a", 0.4917, 0, 0.0485], ["P", "2a", 0.8104, 0, 0.0399], ["P", "4b", 0.0209, 0.2443, 0.5272], ["P", "4b", 0.0802, 0.2713, 0.2622], ["P", "4b", 0.2627, 0.3507, 0.498], ["P", "4b", 0.3333, 0.2775, 0.2676]], "relaxed_in": "r²SCAN", "starting_structure": "a measured one from the Crystallography Open Database"}, "values": {"host_band_gap_eV": 1.47, "stable_charges": [0, -1], "transition_levels": [{"charges": "0/-1", "above_valence_band_eV": null, "below_conduction_band_eV": null}]}, "ground_state": {"method": "r²SCAN", "program": "our DFT code", "energy_above_hull_meV_per_atom": 0, "magnetic_order": "none"}, "notes_on_the_results": {"notes": ["Charges from +1 to −1 were calculated, in a supercell of 56 atoms whose images lie 10.1 Å apart. There, at one mean-value k-point, away from Γ, VASP relaxed ten defect structures with PBEsol, and then, with r²SCAN, the best at each charge that the defect held. A relaxation stops, often at its first step in the second functional, once it is predicted to gain under 4 meV more in the first or 8 meV in the second, and that gain is counted. One that runs out of steps may have up to 50 meV left. The size correction (after Kumagai and Oba) uses a static permittivity of 10.5 to 11.4 by axis. Of three sites it is on the one that is lowest at a charge of −1, by 0.10 and 0.19 eV in PBEsol. Its other charges were started only there, and on another site its levels may differ. Of the seven sites that P has, only three were calculated.", "VASP then ran DD-RSH-CAM on two of the defect's structures and on the perfect cell, with the atoms held. Those are the states that were stable in r²SCAN or might become so, and the hybrid hasn't tested any other charge. The valence-band top is the perfect cell's highest level, moved by r²SCAN's step from its k-point to the true top, and the gap of 1.5 eV is DD-RSH-CAM's by our DFT code. DD-RSH-CAM's share of exact exchange falls from 100% at short range to 10% at long range, which is the inverse of the crystal's electronic permittivity, and is half way between at 0.4 Å.", "A carrier that is widely spread in r²SCAN isn't shown to be localised in the hybrid. In so small a cell its exchange with itself and the size correction then make its level too deep, so that isn't settled. In our tests such acceptors came out 0.15 to 0.35 eV deeper than measured.", "As the Fermi level rises through the gap, the defect's charge goes from 0 to −1. (0/−1) isn't settled, and came out 0.14 eV above the valence-band top and 1.32 eV below the conduction-band bottom. No positive state was found to be stable in the gap.", "Counting from the valence-band top, the study from r²SCAN's energies, in HSE06's gap of 1.4 eV, has (0/−1) shallow, about 0.042 eV from the valence-band top by a hydrogen-like model.", "At a charge of −1, it has 3 P at 2.33 to 2.36 Å and 1 Ag at 2.54 Å, where P had 3 P at 2.19 to 2.22 Å and 1 Ag at 2.54 Å. At a charge of 0, with one unpaired electron and 39% of the atoms' spin on one Ge and one Ag, it has 3 P at 2.34 Å and 1 Ag at 2.59 Å, where P had 3 P at 2.19 to 2.22 Å and 1 Ag at 2.54 Å.", "The remaining notes are on the crystal's structure and ground state.", "At its size, the gap in r²SCAN is typically 20 to 40% too narrow, by our tests, and can be under half the real one."]}, "run_times": {"this_property": ["Our DFT code, r²SCAN DFPT permittivity and Born charges with their ground state (14 atoms, 75 k-points, further k-points of its own for the field's response): 61 s on 16 vCPUs (AMD EPYC).", "Our DFT code, RPA@r²SCAN dielectric matrix at one q-point with its ground state (14 atoms, 2 k-points, 1,200 empty bands, 150 eV screening cutoff): 37 s on 16 vCPUs (Intel Xeon).", "Our DFT code, DD-RSH-CAM single point (14 atoms, 48 k-points): 2.5 min on 16 vCPUs (Intel Xeon).", "Our DFT code, DD-RSH-CAM's screened stand-in single point with band energies (14 atoms, 48 k-points, bands at 2 k-points): 1.7 min on 16 vCPUs (AMD EPYC).", "Our DFT code, r²SCAN single point (14 atoms, 30 k-points): 5 s on 4 vCPUs (AMD EPYC).", "Our DFT code, HSE06 single point with band energies (14 atoms, 48 k-points, bands at 2 k-points): 5.2 min on 16 vCPUs (Intel Xeon).", "Our DFT code, r²SCAN single point with band energies (14 atoms, 75 k-points, bands at 4 k-points): 10 s on 4 vCPUs (AMD EPYC).", "Our DFT code, r²SCAN DFPT Γ-point phonons, permittivity and Born charges with their ground state (14 atoms, 75 k-points, further k-points of its own for the field's response): 99 s on 16 vCPUs (AMD EPYC).", "pydefect, finite-size charge corrections, 11 runs: 2 to 3 s each on 4 vCPUs (AMD EPYC), summing to 27 s.", "Its runs, timed or not, include those on the perfect crystal, and the semilocal search for the defect's structures."]}}